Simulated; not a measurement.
{"formula": "Cu2(NH3)4C10H2O8·2H2O", "space_group": "P-1", "property": "a calculation that gave no result", "of": {"calculation": "magnetocrystalline anisotropy", "settings": {"functional": "r2SCAN", "self-consistent": false}}, "method": {"name": "magnetocrystalline anisotropy, for the crystal as relaxed in r²SCAN+rVV10", "program": "dft"}, "notes": ["The remaining notes are on the crystal's structure and ground state.", "r²SCAN binds monovalent Cu in oxides too weakly against divalent Cu and the metal, by about 0.1 eV for each Cu atom in our test against measurement. So it makes Cu₂O unstable against CuO and Cu, though the real one is stable.", "Without a U, the gap in r²SCAN+rVV10 of a compound with moments on an open d shell can be several times too narrow.", "r²SCAN+rVV10 can choose the wrong magnetic order, or give one to a crystal that really has none."], "caution": "The crystal's structure or ground state is in some doubt; see the notes after the results.", "structure": {"cell": {"a": 7.155, "b": 7.398, "c": 7.615, "alpha": 89.85, "beta": 77.56, "gamma": 81.79}, "sites": [["N", "2i", 0.0285, 0.2723, 0.1826], ["N", "2i", 0.382, 0.6568, 0.8007], ["H", "2i", -0.0376, 0.2915, 0.3154], ["H", "2i", 0.082, 0.3891, 0.1419], ["H", "2i", 0.1406, 0.1674, 0.1645], ["H", "2i", 0.1512, 0.6153, 0.3798], ["H", "2i", 0.1807, 0.0276, 0.4223], ["H", "2i", 0.1982, 0.4809, 0.5256], ["H", "2i", 0.3861, 0.6733, 0.6671], ["H", "2i", 0.385, 0.5199, 0.8235], ["H", "2i", 0.5043, 0.6901, 0.8322], ["Cu", "2i", 0.1545, 0.7974, 0.9605], ["C", "2i", 0.1571, 0.1885, 0.7374], ["C", "2i", 0.3214, 0.0183, 0.4559], ["C", "2i", 0.339, 0.0963, 0.6163], ["C", "2i", 0.4545, 0.8364, 0.1676], ["C", "2i", 0.4804, 0.9223, 0.3379], ["O", "2i", 0.0811, 0.3429, 0.7016], ["O", "2i", 0.0829, 0.0923, 0.8643], ["O", "2i", 0.241, 0.586, 0.4586], ["O", "2i", 0.2918, 0.8916, 0.1273], ["O", "2i", 0.4135, 0.278, 0.9185]], "relaxed_in": "r²SCAN+rVV10", "starting_structure": "a measured one from the Crystallography Open Database"}, "ground_state": {"method": "r²SCAN+rVV10", "program": "dft", "energy_above_hull_meV_per_atom": 117, "magnetic_order": "ferromagnetic", "kind_of_order_is_decided_in_this_method": false}, "notes_on_the_results": {"notes": ["The anisotropy is not settled, since second variation couldn't be solved, and self-consistent runs alone aren't made for an order of so low a symmetry. The finest k-mesh has 36 points, with a smearing of 0.05 eV.", "The remaining notes are on the crystal's structure and ground state.", "The magnetic order is undecided, since the lowest states are too close to rank with confidence.", "The gap depends on the order: in r²SCAN+rVV10 and on the same k-points, another state, with opposed spins and no net moment, has a gap that is 0.09 eV wider."]}, "run_times": {"this_calculation": ["r²SCAN single point with force-theorem magnetic anisotropy, stopped by an error (44 atoms, 36 k-points, spin-polarised): 1.8 min on 16 vCPUs (AMD EPYC).", "r²SCAN single point (44 atoms, 36 k-points, spin-polarised): 38 s on 16 vCPUs (AMD EPYC).", "pymatgen, Ewald sums of magnetic dipoles: 1 s on 4 vCPUs (AMD EPYC).", "Together these used 40 vCPU-minutes."]}}